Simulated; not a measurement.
{"formula": "CsCaCuBr4", "space_group": "P2_1/m", "property": "effective masses", "method": {"name": "r²SCAN+rVV10 without spin–orbit coupling or phonons, as the bare bands' conductivity masses, averaged over each edge's carriers at 300 K", "program": "The DFT code and BoltzTraP2 26.3.1", "known_error": "We have no test on bands as narrow as its holes', whose masses depend strongly on the functional, and whose real carriers often hop as small polarons, while in our tests the electrons' masses of 12 semiconductors were 8% off HSE06's."}, "notes": ["A carrier's mass is the harmonic mean over directions.", "The distance to the next band is the least at one k-point, among the states within 0.1 eV of the edge.", "Values are capped at 50 mₑ. A heavier mass is only rough, and the interpolation's noise can make it far too light.", "Coordinates of k are in the reciprocal axes of the conventional cell.", "The remaining notes are on the crystal's structure and ground state.", "r²SCAN binds monovalent Cu in halides too weakly against divalent Cu and the metal, by 0.3 to 0.5 eV for each Cu atom in our tests against measurement. So it makes the real CuCl, CuBr and CuI unstable, and halides with less Cu too stable.", "r²SCAN+rVV10 puts Cu's and Ag's filled d levels too high, so such a compound's gap is typically 1 to 2 eV too narrow, and can close."], "structure": {"cell": {"a": 6.553, "b": 7.316, "c": 9.487, "beta": 108.24}, "sites": [["Cs", "2e", 0.1813, 0.25, 0.446], ["Ca", "2e", 0.6691, 0.25, 0.946], ["Cu", "2e", 0.1168, 0.25, 0.8243], ["Br", "2e", 0.1203, 0.25, 0.0777], ["Br", "2e", 0.758, 0.25, 0.6526], ["Br", "4f", 0.3343, 0.5108, 0.7939]], "relaxed_in": "r²SCAN+rVV10", "starting_structure": "a calculated one from the Alexandria database"}, "values": {"electron_mass_mₑ": 0.36, "electron_masses_by_direction_mₑ": {"at 11° from the normal to the ab plane": 0.33, "along b": 0.36, "at 11° from a": 0.4}, "electron_density_of_states_mass_mₑ": 0.35, "effective_density_of_conduction_states_at_300_K_per_cm3": 5.3e+18, "conduction_bottom_at": "Γ", "distance_to_the_next_conduction_band_eV": 0.83, "hole_mass_mₑ": 3.1, "hole_masses_by_direction_mₑ": {"along b": 1.2, "at 3° from a": 9.7, "at 3° from the normal to the ab plane": "over 50"}, "hole_density_of_states_mass_mₑ": 4.8, "effective_density_of_valence_states_at_300_K_per_cm3": 2.7e+20, "valence_top_at": "zone-boundary point k = (0.5, 0, −0.5)", "distance_to_the_next_valence_band_eV": 0.02}, "ground_state": {"method": "r²SCAN+rVV10", "program": "dft", "energy_above_hull_meV_per_atom": 37, "magnetic_order": "none"}, "notes_on_the_results": {"notes": ["Holes, whose edge lies at the zone-boundary point k = (0.5, 0, −0.5): 1.16 mₑ along b, 9.69 at 3° from a and 73 at 3° from the normal to the ab plane, with a harmonic mean of 3.07. Their density-of-states mass, with all bands and valleys, is 4.83 mₑ. At the edge's own wavevector, the next band lies 0.14 eV lower. Among the states within 0.1 eV of the edge, that vertical distance falls to about 0.02 eV."]}, "run_times": {"this_property": ["r²SCAN+rVV10 single point with band energies, 6 runs (14 atoms, 24 k-points): from 10 s (bands at 48 k-points) to 27 s (bands at 320 k-points) on 16 vCPUs (Intel Xeon), summing to 1.9 min.", "BoltzTraP2, band interpolation and Boltzmann transport (14 atoms, 7 bands, 545 irreducible k-points): 17 s on 4 vCPUs (Intel Xeon).", "Together these used 32 vCPU-minutes."]}}